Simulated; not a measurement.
{"fragment": "BH2Br", "formula": "BH2Br", "face": "Mo(110)", "about": "Part of a network of reactions for the thermal atomic layer deposition of Mo on itself. The slab was cut from the crystal at rev-vdW-DF2's lattice (a = 3.149 Å), and is 6.7 Å thick, with its lowest 50% of atoms held. In rev-vdW-DF2's tests of this slab with Cl, CO and an adatom, a finer k-mesh than the energies' moved an energy of adsorption by up to 0.03 eV (1.5%), a wider cell (where the site was the same) by 0.02 eV (0.8%), and more held layers by 0.02 eV (0.9%), where the percentages are of those energies' mean size. ", "method": "Plane-wave PAW DFT. rev-vdW-DF2 made the structures and vibrations, from starts that learned potentials proposed, and r²SCAN+rVV10, optB88-vdW and RPBE are single points on those structures. optB88-vdW is close kin to rev-vdW-DF2, so their agreement shows little, and RPBE has no dispersion, so it binds large fragments too weakly. A star marks what is adsorbed. Each fragment is alone in its cell on a clean face, where a film that grows is crowded and rough. Energies are electronic, with no zero-point energy unless they say so. The slab is Mo64, with its lowest 32 atoms held, in a cell of 1.12 nm² by 22.5 Å, with a dipole correction. Its k-mesh is 2×2 shifted for structures and 3×3 for energies, which are extrapolated from a Gaussian smearing of 0.2 eV. Each energy had a search for lower electronic states. rev-vdW-DF2's also tested for a magnet, and the other methods have spin only where it found one. Free molecules and solids were relaxed in rev-vdW-DF2 too, in cells and meshes of their own, and each method has one cutoff for them and the slab. Atoms count as bonded within 1.22 times the sum of their covalent radii plus 0.1 Å, and hollows of different stacking aren't told apart. Wavenumbers are with the slab held still, so by the reduced mass the stretch of a bond to one of its atoms is too low, by up to about half where that atom is much the lighter.", "search": "The learned potential PET-MAD relaxed 40 starts, which were made by docking it at random sites. It then tried 16 changes to the lowest. Another learned potential relaxed 96 more starts. DFT relaxed 3 of the proposed structures.", "known_errors": ["Against 9 binding energies of H, O and small molecules on Ru, Rh and Ir, derived from measurements, the mean absolute error was 0.33 eV (29% of the mean size) in rev-vdW-DF2, 0.49 (43%) in r²SCAN+rVV10, 0.33 (29%) in optB88-vdW and 0.29 (25%) in RPBE. In rev-vdW-DF2, all of them were too strong. RPBE's error is mostly that of NH₃ and two alkanes, which it binds too weakly or not at all. In rev-vdW-DF2, 7 differences between them of over 0.2 eV (0.61 on average) were 25% off, and 100% had the right sign. So rev-vdW-DF2 missed our pass mark (0.2 eV and 25%, with differences under 50% off and 85% right in sign). Trends between faces are barely tested. No measured case had a halogen, a precursor or a large ligand, or was on Mo or a compound.", "A random 75 early fragments were searched again, about three times as hard and from another seed. In rev-vdW-DF2 that found a state over 0.1 eV lower (3% of a mean formation energy) in 6 of them, by at most 0.8 eV. The larger ones among them had had about 50 to 65 starts on PET-MAD, where later ones have 112."], "first_starts_that_became_something_else_on_PET-MAD": {"BH2* + Br*": 29}, "adsorption_energy_eV": {"reaction": "BH2Br(g) → BH2Br*", "rev-vdW-DF2": -2.94, "r²SCAN+rVV10": -3.19, "optB88-vdW": -2.82, "RPBE": -2.16, "range": "1.03 eV, 37% of their mean size (0.37 eV without RPBE)", "signs": "agree"}, "formation_energy_eV": {"reaction": "BH3(g) + HBr(g) → BH2Br* + H2(g)", "rev-vdW-DF2": -3.79, "r²SCAN+rVV10": -4.04, "optB88-vdW": -3.67, "RPBE": -2.95, "range": "1.09 eV, 30% of their mean size (0.37 eV without RPBE)", "signs": "agree"}, "desorption": {"about": "Whole, by detailed balance with an ideal gas, assuming that every collision sticks with no barrier, on 15 sites a nm². It may react sooner. The adsorbate's atoms vibrate harmonically on a rigid slab, with imaginary modes and those under 50 cm⁻¹ raised to that, which understates the entropy of what is loosely bound.", "°C": [200, 300, 400], "rev-vdW-DF2_zero_point_change_on_adsorbing_eV": 0.02, "free_energy_of_adsorption_at_10_Pa_eV": {"rev-vdW-DF2": [-1.66, -1.4, -1.14], "r²SCAN+rVV10": [-1.91, -1.65, -1.39], "optB88-vdW": [-1.54, -1.27, -1.01], "RPBE": [-0.88, -0.62, -0.36]}, "log10_rate_constant_per_s": {"rev-vdW-DF2": [-13.8, -8.4, -4.7], "r²SCAN+rVV10": [-16.4, -10.6, -6.6], "optB88-vdW": [-12.4, -7.3, -3.7], "RPBE": [-5.4, -1.5, 1.2], "range": [11.0, 9.1, 7.8], "range_without_RPBE": [4.0, 3.3, 2.9]}}, "in_rev-vdW-DF2": {"bonded": "B to 3 Mo; H to 1 Mo (×2); Br to 1 Mo", "bonds_to_the_slab_Å": {"B1–Mo(s)": [2.28, 2.29, 2.43], "H2–Mo(s)": [1.98], "H3–Mo(s)": [1.97], "Br4–Mo(s)": [2.66]}, "own_bonds_Å": {"B1–H2": 1.27, "B1–H3": 1.28, "B1–Br4": 2.08}, "bader_charge_e": -0.75, "bader_charges_e": {"B1": 0.75, "H2": -0.53, "H3": -0.51, "Br4": -0.46}, "work_function_eV": {"clean": 4.84, "with_it": 4.68}, "d_band_centre_of_the_bonded_atoms_when_clean_eV": -0.21, "largest_move_of_a_slab_atom_Å": 0.11, "wavenumbers_cm-1": "43 84 144 346 392 509 606 826 1068 1208 1932 2007", "poses_and_their_eV_above_it_on_the_structures_mesh": [["B to 3 Mo; H to 1 Mo (×2); Br to 1 Mo", 0.0], ["B to 3 Mo; H to 1 Mo (×2); Br to 1 Mo", 0.02]], "structure_Å": "B1 0.00 0.00 1.65; H2 -0.17 -1.22 1.98; H3 -0.99 0.74 1.98; Br4 1.63 0.71 2.73; Mo(s) -0.22 -1.61 0.04; Mo(s) -1.25 1.05 0.05; Mo(s) 1.58 0.99 0.08"}, "doubts": ["Some of these results are doubtful; see the notes after them."], "notes_on_the_results": {"doubts": ["In DFT 1 of its 3 starts didn't stay whole, and the lowest of those became BH2* + Br*, so this minimum may be a high and short-lived one, whose energy is no guide to how strongly the face binds it."]}, "run_times": ["a search for a fragment's poses with the learned potential PET-MAD (68 atoms): 116 s on 16 vCPUs (AMD EPYC).", "relaxations with a learned potential, and not DFT (68 atoms): 8 s on one shared H100.", "rev-vdW-DF2 relaxation of a slab, 4 runs (64 to 68 atoms): 29 to 352 s each on 16 vCPUs (AMD EPYC, Intel Xeon).", "rev-vdW-DF2 single point on a slab, with a search for lower electronic states, 3 runs (64 to 68 atoms): 19 to 392 s each on 16 vCPUs (AMD EPYC, Intel Xeon).", "r²SCAN+rVV10 single point on a slab, with a search for lower electronic states, 2 runs (64 to 68 atoms): 123 to 182 s each on 16 vCPUs (AMD EPYC, Intel Xeon).", "optB88-vdW single point on a slab, with a search for lower electronic states, 2 runs (64 to 68 atoms): 37 to 76 s each on 16 vCPUs (AMD EPYC, Intel Xeon).", "RPBE single point on a slab, with a search for lower electronic states, 2 runs (64 to 68 atoms): 32 to 65 s each on 16 vCPUs (AMD EPYC, Intel Xeon).", "rev-vdW-DF2 force constants of an adsorbate by finite differences in the DFT code (68 atoms): 297 s on 16 vCPUs (AMD EPYC)."]}